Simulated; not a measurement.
{"formula": "CsRb2H3", "space_group": "P-3m1", "property": "band gap", "method": {"name": "HSE06, without phonons or spin–orbit coupling, but for the values that name the coupling", "program": "dft", "known_error": "In our tests on 150 semiconductors to which it gave 1 to 4 eV, HSE06 missed the measured gap by 0.3 eV on average, and was up to about 1 eV too narrow in ionic ones."}, "structure": {"cell": {"a": 4.274, "c": 10.552}, "sites": [["Cs", "1a", 0, 0, 0], ["Rb", "2d", "1/3", "2/3", 0.3394], ["H", "1b", 0, 0, 0.5], ["H", "2d", "1/3", "2/3", 0.8196]], "relaxed_in": "r²SCAN+rVV10", "starting_structure": "a calculated one from the Open Quantum Materials Database"}, "values": {"band_gap_eV": 3.54, "gap_type": "indirect", "valence_top_at": "A", "conduction_bottom_at": "L", "least_direct_gap_eV": 3.57, "least_direct_gap_at": "A", "band_gap_with_spin_orbit_eV": 3.54}, "ground_state": {"method": "r²SCAN+rVV10", "program": "dft", "energy_above_hull_meV_per_atom": 5, "band_gap_eV": 2.86, "magnetic_order": "none"}, "notes_on_the_results": {"notes": ["Spin–orbit coupling doesn't change the gap in r²SCAN on this structure, and so is taken not to change HSE06's."]}, "run_times": {"this_property": ["HSE06 single point with band energies (6 atoms, 81 k-points, bands at 4 k-points): 17 s on 16 vCPUs (Intel Xeon).", "r²SCAN single point, 2 runs (6 atoms): 5 s (81 k-points) and 7 s (243 k-points) on 4 vCPUs (Intel Xeon).", "r²SCAN single point with band energies, 2 runs (6 atoms, 81 k-points): 10 s (bands at 59 k-points) and 16 s (bands at 11 k-points) on 4 vCPUs (Intel Xeon).", "r²SCAN+SOC single point with band energies (6 atoms, 81 k-points, with a search for the band edges over many further k-points): 7 s on 16 vCPUs (Intel Xeon).", "Together these used 8.9 vCPU-minutes.", "Of these, the runs added for a study of the band edges with spin–orbit coupling (methods run: r²SCAN, r²SCAN+SOC) used 4.4 vCPU-minutes.", "A calculation may also rest on runs that weren't added for it."]}}